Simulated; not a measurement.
{"formula": "La2Ir2Sn", "space_group": "Immm", "property": "Mössbauer parameters", "of": {"nucleus": "119Sn"}, "method": {"name": "r²SCAN", "program": "dft", "known_error": "In our tests its isomer shifts missed 27 measured ones by 0.12 mm/s on average, and its splittings were typically a quarter off, and too large for tin(II)."}, "notes": ["The parameters are for atoms at rest. Velocities are for the γ ray of 23.87 keV. The splitting has the sign of eQVzz, for the excited level's tabulated quadrupole moment Q of −132 mb (Stone, IAEA, INDC(NDS)-0833, 2021).", "The isomer shift is against CaSnO₃ or SnO₂, from the density at the nucleus by a straight line that is fitted to the measured shifts of 27 sites. How well it ranks similar crystals hasn't been tested.", "Spin–orbit coupling is left out, which can move the gradients at and beside Ir and Sn. In our tests it moved some heavy elements' by next to nothing, and Bi's in Bi₂Se₃ by over half."], "structure": {"cell": {"a": 4.47, "b": 5.961, "c": 8.933}, "sites": [["La", "4i", 0, 0, 0.2925], ["Ir", "4g", 0, 0.2835, 0], ["Sn", "2b", 0, 0.5, 0.5]], "relaxed_in": "r²SCAN", "starting_structure": "a guess, made by putting other elements into a known structure and scaling its cell"}, "values": {"sites": {"Sn": {"isomer_shift_mm_per_s": 1.64, "quadrupole_splitting_mm_per_s": -0.48, "Vzz_1e21_V_per_m2": 5.73, "asymmetry": 0.11, "Vzz_axis": "along b"}}}, "ground_state": {"method": "r²SCAN", "program": "dft", "energy_above_hull_meV_per_atom": 58, "magnetic_order": "none"}, "notes_on_the_results": {"notes": ["By Löwdin's projections, Sn's valence shell holds 1.36 s and 2.92 p electrons, of which the p orbital along the axis of Vzz holds 0.91 electrons, and the two across it 1.01 each on average. These counts move charge from anions to cations, so they compare only between sites with like neighbours, and to about 0.03 electron. In our tests an imbalance of under 0.2 electron followed the gradient poorly. In a few test crystals an s electron was worth about +3.6 mm/s of shift, and a p electron −0.4.", "The remaining notes are on the crystal's structure and ground state.", "The crystal lies 58 meV per atom above another structure of this formula, one from OQMD in space group C2/c."]}, "run_times": {"this_property": ["r²SCAN single point with electric field gradients (5 atoms, 3,456 k-points): 8 s on 16 vCPUs (AMD EPYC).", "r²SCAN single point with electric field gradients (5 atoms, 1,600 k-points): 54 s on 4 vCPUs (Intel Xeon).", "r²SCAN single point (5 atoms, 756 k-points): 20 s on 4 vCPUs (Intel Xeon).", "Together these used 7.1 vCPU-minutes."]}}